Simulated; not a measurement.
{"material": "amorphous Ti₅₁Zr₄₉ oxide", "family": "optical oxide films and glasses", "design": {"base": "Ti", "second": "Zr", "second_percent": 49, "third": null, "third_percent": 0, "fourth": null, "fourth_percent": 0}, "nominal_atomic_percent": {"O": 66.67, "Ti": 17.0, "Zr": 16.33}, "method": "One cell of this glass, which learned potentials quenched from the melt and DFT then relaxed. One cell's values scatter about the glass's. Springs kept the hot anions from pairing. So fast a quench leaves more disorder than a real glass has, and the composition may really crystallise or unmix. VASP then calculated the cells in r²SCAN+rVV10 at one k-point, without spin. A cell counts as relaxed if no force is over 0.15 eV/Å. A learned potential proposes how the ions follow a strain or a field, and directions in which it slides are pinned. That can leave one cell's modulus a fifth too high. The moduli are Voigt's averages, an upper bound. Neighbours are counted within 1.32 times the cation's usual distance to its three nearest anions, and their means are over the cations. The mean bond length averages each kind of bond's median. The formation energy is from the elements' crystals and molecules, whose runs had their own cutoff and k-meshes, with no correction. The electrons' responses are plain r²SCAN's. The spectrum is of independent electrons on a finer mesh, with the empty bands raised by HSE06's shift. Tauc's line is fitted where α is 30,000 to 200,000 per cm, and no gap is given where it ends well below the cells' lowest transitions. The index is at 633 nm, from ε∞ in a finite field, with that spectrum's dispersion.", "check_against_measurements": {"summary": "Against measurements on dense films and bulk glasses of oxides and oxynitrides, this method's mean error, and its root-mean-square error in a change, were: density 1% low and 5% (45 cases); Young's modulus 18% low and 21% (29 cases); index 1% high and 3% (34 cases); dielectric constant κ 3% low and 37% (76 cases); Tauc gap 13% low and 23% (31 cases, and 1 with no value). Over amorphous materials of all sorts, they were 1% high and 2% for 50 bond lengths, and 1% high and 13% for 53 coordination numbers. No formation energy or thermal conductivity was compared.", "properties": {"density": {"bar": "met", "least_change_taken_as_resolved": "12%"}, "Young's modulus": {"bar": "missed, with an error in a change of 21% (23% among films), against a bar of 11% and 64% for predicting no change", "least_change_taken_as_resolved": "26%"}, "refractive index": {"bar": "missed, with an error in a change of 4.1% among films, against a bar of 3.5% and 19% for predicting no change", "least_change_taken_as_resolved": "7%"}, "dielectric constant κ": {"bar": "missed, with an error in a change of 37% (45% among films), against a bar of 15% and 90% for predicting no change", "least_change_taken_as_resolved": "57%"}, "Tauc gap": {"bar": "missed, with an error in a change of 23%, against a bar of 9% and 39% for predicting no change", "least_change_taken_as_resolved": "26%"}, "mean bond length": {"bar": "missed, with an error in a change of 2.7% among films, against a bar of 2% and 22% for predicting no change", "least_change_taken_as_resolved": "4%"}, "mean coordination number": {"bar": "missed, with an error in a change of 13% (15% among films), against a bar of 10% and 69% for predicting no change", "least_change_taken_as_resolved": "17%"}}}, "known_limit": "In the comparison with measurements, five of nine films with much La or Zr had a calculated κ of 1.6 to 1.8 times the measured one, though two of LaLuO₃ had a third too little. So a rise in κ that comes from adding either may not be real.", "atoms_in_the_cell": {"O": 68, "Ti": 17, "Zr": 17}, "density_g_per_cm3": 4.819, "youngs_modulus_gpa": 144.42, "mean_coordination": 6.294, "mean_bond_length_angstrom": 2.067, "formation_energy_ev_per_atom": -3.481, "bulk_modulus_gpa": 139.636, "shear_modulus_gpa": 54.39, "failures": [], "structure_from_the_learned_potential": {"cubic_cell_side_angstrom": 10.636, "positions_angstrom": {"O": [[1.404, 5.615, 4.499], [6.031, 5.619, 4.315], [6.919, 0.691, 2.157], [7.472, 4.287, 8.574], [7.432, 4.28, 6.013], [7.067, 1.777, 7.406], [1.022, 5.451, 1.801], [9.045, 5.413, 3.081], [6.165, 7.54, 9.246], [2.384, 9.204, 6.052], [2.049, 1.027, 10.596], [2.793, 3.632, 1.478], [9.988, 0.153, 8.864], [4.469, 0.25, 4.95], [4.6, 3.146, 9.052], [2.236, 3.703, 6.623], [5.175, 8.782, 6.706], [3.677, 4.961, 3.751], [9.665, 0.575, 6.217], [7.6, 10.505, 9.474], [1.277, 1.574, 8.192], [3.617, 7.703, 9.038], [8.867, 7.463, 9.084], [7.58, 8.678, 0.632], [4.907, 8.673, 3.589], [9.15, 6.055, 6.423], [0.578, 1.912, 1.671], [10.54, 0.113, 3.829], [10.481, 8.612, 6.401], [3.743, 7.087, 1.906], [10.292, 10.318, 0.843], [2.026, 8.54, 3.352], [1.57, 0.98, 5.763], [4.718, 5.456, 7.478], [2.089, 8.852, 0.774], [5.701, 4.163, 2.118], [10.174, 3.128, 6.275], [1.164, 6.51, 9.752], [6.705, 2.506, 4.314], [7.865, 9.676, 7.084], [4.596, 3.66, 5.684], [6.373, 7.041, 2.087], [4.129, 1.639, 7.154], [3.637, 7.167, 4.993], [10.244, 7.951, 4.006], [7.113, 10.388, 4.489], [1.621, 2.845, 4.001], [9.354, 2.66, 8.745], [9.402, 2.409, 3.72], [4.346, 1.697, 0.514], [8.163, 5.502, 0.389], [7.625, 7.897, 4.487], [2.524, 10.024, 8.635], [0.462, 8.678, 8.858], [8.841, 1.863, 0.472], [3.363, 5.238, 10.143], [1.717, 6.554, 6.867], [5.088, 0.029, 9.255], [2.855, 0.15, 2.497], [5.71, 5.541, 10.485], [6.654, 2.823, 0.007], [1.457, 3.439, 9.581], [8.793, 9.601, 2.79], [5.133, 9.69, 1.289], [4.332, 2.241, 3.489], [10.016, 7.573, 1.114], [10.094, 4.167, 0.318], [10.425, 4.868, 8.164]], "Ti": [[8.326, 3.608, 10.168], [8.484, 0.707, 7.729], [4.084, 9.097, 5.381], [4.639, 6.254, 9.113], [2.105, 8.417, 9.663], [1.945, 4.494, 3.185], [0.008, 1.824, 4.875], [0.845, 3.358, 7.687], [9.764, 5.71, 1.479], [8.785, 4.233, 7.199], [2.423, 1.679, 1.651], [3.545, 9.097, 2.028], [5.456, 3.822, 3.825], [6.968, 6.862, 0.283], [4.712, 6.725, 3.3], [1.585, 4.964, 10.612], [5.95, 1.001, 3.87]], "Zr": [[1.316, 7.649, 5.074], [3.272, 1.959, 5.327], [9.256, 9.143, 10.066], [4.673, 3.801, 0.44], [6.857, 8.981, 2.604], [8.005, 5.947, 4.701], [6.218, 9.279, 8.28], [0.974, 10.293, 7.309], [5.713, 3.294, 7.392], [8.986, 9.43, 5.006], [3.461, 1.279, 9.07], [6.234, 0.823, 0.224], [0.127, 1.738, 10.206], [3.251, 5.392, 5.985], [10.458, 6.877, 7.934], [9.244, 1.027, 2.307], [0.304, 8.95, 2.32]]}}, "structure_relaxed_by_dft": {"cubic_cell_side_angstrom": 10.596, "positions_angstrom": {"O": [[1.327, 5.559, 4.525], [5.978, 5.634, 4.401], [6.895, 0.633, 2.158], [7.421, 4.213, 8.587], [7.396, 4.226, 6.039], [7.031, 1.746, 7.328], [0.986, 5.427, 1.822], [8.979, 5.365, 3.134], [6.169, 7.569, 9.079], [2.401, 9.157, 6.043], [2.026, 1.014, 10.571], [2.746, 3.655, 1.457], [9.993, 0.181, 8.854], [4.473, 0.221, 4.828], [4.626, 3.126, 9.027], [2.266, 3.66, 6.56], [5.189, 8.732, 6.576], [3.586, 4.915, 3.775], [9.676, 0.569, 6.221], [7.568, 10.545, 9.412], [1.308, 1.582, 8.14], [3.624, 7.729, 9.076], [8.769, 7.319, 9.269], [7.53, 8.719, 0.57], [4.916, 8.545, 3.496], [9.048, 6.045, 6.499], [0.564, 1.907, 1.685], [10.51, 0.09, 3.824], [10.453, 8.549, 6.412], [3.672, 7.065, 1.793], [10.209, 10.263, 0.862], [2.036, 8.522, 3.367], [1.597, 0.94, 5.729], [4.7, 5.421, 7.433], [2.01, 8.839, 0.803], [5.385, 4.644, 2.165], [10.164, 3.116, 6.26], [1.169, 6.471, 9.753], [6.763, 2.618, 4.071], [7.917, 9.614, 7.099], [4.619, 3.625, 5.605], [6.406, 7.007, 1.939], [4.129, 1.643, 7.094], [3.569, 7.119, 4.946], [10.204, 7.892, 4.018], [7.177, 10.489, 4.565], [1.641, 2.775, 3.981], [9.274, 2.598, 8.685], [9.406, 2.402, 3.716], [4.3, 1.734, 0.528], [8.115, 5.363, 0.457], [7.579, 7.89, 4.476], [2.472, 9.98, 8.639], [0.398, 8.616, 8.86], [8.793, 1.855, 0.489], [3.383, 5.226, 10.09], [1.676, 6.493, 6.892], [5.045, 0.077, 9.192], [2.84, 0.156, 2.498], [5.775, 5.565, 10.332], [6.599, 2.856, 0.202], [1.512, 3.424, 9.534], [8.747, 9.544, 2.804], [5.076, 9.685, 1.248], [4.364, 2.271, 3.4], [9.907, 7.488, 1.195], [10.094, 4.081, 0.303], [10.379, 4.807, 8.173]], "Ti": [[8.279, 3.567, 10.207], [8.496, 0.775, 7.736], [4.062, 8.988, 5.266], [4.636, 6.263, 9.052], [2.069, 8.374, 9.666], [1.879, 4.458, 3.202], [0.033, 1.788, 4.873], [0.886, 3.346, 7.634], [9.694, 5.656, 1.528], [8.752, 4.172, 7.233], [2.427, 1.683, 1.653], [3.521, 9.051, 2.033], [5.413, 3.833, 3.816], [7.131, 6.878, 0.028], [4.778, 6.518, 3.019], [1.599, 4.918, 0.019], [6.001, 1.021, 3.837]], "Zr": [[1.316, 7.594, 5.085], [3.286, 1.902, 5.259], [9.214, 9.171, 10.025], [4.673, 3.848, 0.442], [6.83, 8.888, 2.552], [7.944, 5.937, 4.754], [6.183, 9.327, 8.144], [0.978, 10.228, 7.278], [5.705, 3.287, 7.349], [8.951, 9.388, 5.02], [3.418, 1.321, 9.022], [6.15, 0.795, 0.24], [0.141, 1.773, 10.187], [3.26, 5.372, 5.931], [10.41, 6.817, 7.942], [9.2, 1.01, 2.322], [0.288, 8.9, 2.352]]}}, "run_times": ["melt and quench on the learned potential PET-MAD-S 1.6 (with VASP's single points, to correct its pressure), 4 runs (99 atoms): 5,512 to 8,112 s each on 4 vCPUs (Intel Xeon).", "r²SCAN+rVV10 relaxation in VASP, 6 runs (99 to 102 atoms): 476 to 4,487 s each on 16 vCPUs (AMD EPYC, Intel Xeon).", "r²SCAN response to a field in VASP, 4 runs (99 to 102 atoms): 1,223 to 3,335 s each on 16 vCPUs (AMD EPYC, Intel Xeon).", "r²SCAN+rVV10 force constants in VASP, 4 runs (99 to 102 atoms): 493 to 1,671 s each on 16 vCPUs (AMD EPYC, Intel Xeon).", "r²SCAN+rVV10 elastic constants in VASP, 6 runs (99 to 102 atoms): 979 to 3,210 s each on 16 vCPUs (AMD EPYC, Intel Xeon).", "HSE06 levels in VASP, 4 runs (99 to 102 atoms): 225 to 377 s each on 16 vCPUs (AMD EPYC, Intel Xeon).", "r²SCAN optical spectrum in VASP, 4 runs (99 to 102 atoms): 587 to 719 s each on 16 vCPUs (AMD EPYC, Intel Xeon).", "melt and quench on the learned potential PET-MAD-S 1.6, 2 runs (102 atoms): 3,534 to 3,913 s each on 4 vCPUs (Intel Xeon)."]}